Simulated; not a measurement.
{"formula": "HgMnCl4", "space_group": "R-3m", "property": "orbital make-up of the electronic states", "method": {"name": "r²SCAN+U+rVV10 (U = 1.7 eV on Mn), with Löwdin's projections of the states", "program": "our DFT code", "known_error": "In our tests on eleven compounds of Cr to Ni, VASP's U, which acts on other orbitals than our DFT code's, gave the d states 1 to 9 points more of the valence edge, in one made the lowest empty state another band's, and moved the d states' centre up by up to 0.4 eV and the anion's p down by up to 0.6 in the five where those were compared, while another choice of orbitals often changes a share by 10 to 60% of itself."}, "notes": ["Our DFT code projects the states on free atoms' orbitals, made orthogonal by Löwdin's method, and our own script averages over energy, so counts and shares are approximate.", "A shell's centre is the mean energy of the middle 80% of its filled states, over all its element's atoms, and its marks are the means around their 10% and 90% points. Its count includes its share of the bonds, so a formally empty shell has one too.", "Energies are from the valence-band top, and states are counted down to −12 eV, or −17 for Hg 5d and Cl 3p. A shell may have gaps between its marks, so its centre is a mean and needn't be a level. Weight in a distant band can pull a mark far out, and the centre too.", "The U lowers the filled states of the shell that it acts on and raises the empty ones, so these figures depend on its size.", "The shares of the highest filled and the lowest empty state are means over any states that are degenerate with them. Those within 0.3 eV can differ, since a flatter band nearby can outweigh that state.", "These states are calculated without spin–orbit coupling, which would split Hg 5d.", "The remaining notes are on the crystal's structure and ground state.", "In our tests on five chlorides and bromides, the gap in r²SCAN with a U was up to 1.5 eV too narrow.", "r²SCAN+U+rVV10 can choose the wrong magnetic order, or give one to a crystal that really has none."], "caution": "Some of these results are doubtful; see the notes after them.", "structure": {"cell": {"a": 3.787, "c": 35.011}, "sites": [["Hg", "3a", 0, 0, 0], ["Mn", "3b", 0, 0, 0.5], ["Cl", "6c", 0, 0, 0.2051], ["Cl", "6c", 0, 0, 0.377]], "relaxed_in": "r²SCAN+U+rVV10 (U = 1.7 eV on Mn)", "starting_structure": "a calculated one, made by putting other elements into a structure from the Materials Project or the Crystallography Open Database and relaxing it with the learned potential PET-OMat"}, "values": {"filled_shells": {"Hg 5d": {"electrons_per_atom": 10.0, "centre_eV": -5.55, "lower_mark_eV": -6.0, "upper_mark_eV": -3.5}, "Mn 3d": {"electrons_per_atom": 5.2, "centre_eV": -2.79, "lower_mark_eV": -4.2, "upper_mark_eV": -0.7}, "Cl 3p": {"electrons_per_atom": 5.6, "centre_eV": -2.29, "lower_mark_eV": -4.4, "upper_mark_eV": -0.6}}, "shares_within_0.3_eV_of_the_valence_band_top_percent": {"Cl 3p": 68, "Mn 3d": 31, "Hg 5d": 1, "the rest": 1}, "shares_within_0.3_eV_of_the_conduction_band_bottom_percent": {"Cl 3p": 34, "the rest": 66}, "shares_of_the_highest_filled_state_percent": {"Cl 3p": 67, "Mn 3d": 33}, "shares_of_the_lowest_empty_state_percent": {"Cl 3p": 30, "the rest": 70}, "other_spins_edge_below_the_valence_band_top_eV": 0.42, "other_spins_edge_above_the_conduction_band_bottom_eV": 0.04, "top_and_bottom_have_opposite_spins": false}, "ground_state": {"method": "r²SCAN+U+rVV10", "program": "our DFT code", "energy_above_hull_meV_per_atom": 22, "magnetic_order": "ferromagnetic", "kind_of_order_is_decided_in_this_method": false}, "notes_on_the_results": {"notes": ["The rest of the states lies in shells that aren't named, such as most elements' outer s, or in no orbital, as between the atoms. At the conduction-band bottom it is so large that the named shells are a poor description. Most metals' empty p shells aren't projected on, so their neighbours' counts and shares take in part of that weight.", "The remaining notes are on the crystal's structure and ground state.", "The magnetic order is undecided, since the lowest states are too close to rank with confidence."]}, "run_times": {"this_property": ["Our DFT code, r²SCAN+U+rVV10 single point with density of states (6 atoms, 8×8×8 k-mesh, 17×17×17 k-mesh for the density of states, spin-polarised): 41 s on 16 vCPUs (Intel Xeon)."]}}